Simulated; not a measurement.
{"formula": "SrSnSe2", "space_group": "Cm", "property": "lattice thermal conductivity", "of": {"temperature_K": 300}, "method": {"name": "harmonic phonons by finite displacements in r²SCAN+rVV10", "program": "Our DFT code for the forces and phonopy 4.13 for the interpolation, with our own scripts for the force constants and sums", "known_error": "In our tests of r²SCAN, 11 of 136 crystals with a measured structure had an imaginary mode, and in 7 crystals whose lowest mode was at 20i to 73i cm⁻¹, VASP's lay within 9 cm⁻¹ of it."}, "notes": ["Wavevectors q are in the reciprocal axes of the conventional cell.", "The values leave out spin–orbit coupling."], "caution": "Some of these results are doubtful; see the notes after them.", "structure": {"cell": {"a": 6.189, "b": 6.137, "c": 6.192, "beta": 89.62}, "sites": [["Sr", "2a", 0, 0, 0], ["Sn", "2a", 0.4827, 0, 0.5201], ["Se", "2a", 0.0305, 0, 0.5023], ["Se", "2a", 0.4986, 0, 0.9703]], "relaxed_in": "r²SCAN+rVV10", "starting_structure": "a calculated one from the Alexandria database"}, "values": {"conductivity_W_per_m_K": null}, "ground_state": {"method": "r²SCAN+rVV10", "program": "our DFT code", "energy_above_hull_meV_per_atom": 18, "magnetic_order": "none"}, "notes_on_the_results": {"notes": ["No conductivity was calculated, since the Boltzmann equation needs every phonon to be real.", "There are imaginary modes at 4 of the 6 wavevectors that were calculated. The lowest calculated mode is 65i cm⁻¹ at the zone-boundary point q = (1, 0, 0). It has 58% of its kinetic energy on Se and 42% on Sn, and moves the atoms mostly along b. Se moves furthest. So the crystal would distort at 0 K, unless zero-point motion prevents it. Heat can make such a structure stable, which harmonic phonons can't show.", "The remaining notes are on the crystal's structure and ground state.", "At its size, the gap in r²SCAN+rVV10 is typically 20 to 40% too narrow, by our tests, and can be under half the real one."]}, "run_times": {"this_property": ["Our DFT code, r²SCAN+rVV10 single point (4 atoms, 512 k-points): 23 s on 4 vCPUs (AMD EPYC).", "Our DFT code, r²SCAN+rVV10 single point, 64 runs: from 9 s (4 atoms, 512 k-points) to 22 s (8 atoms, 256 k-points) on 16 vCPUs, summing to 18 min.", "Our DFT code, r²SCAN DFPT permittivity and Born charges with their ground state (4 atoms, 300 k-points, 2,025-point k-mesh for the density and further k-points of its own for the field's response): 2.5 min on 16 vCPUs (AMD EPYC).", "phonopy, phonon spectrum and thermal properties from given force constants (4 atoms): 3 s on 4 vCPUs (AMD EPYC).", "phonopy, phonon density of states from given force constants (4 atoms): 2 s on 4 vCPUs (AMD EPYC).", "Together these used 5.4 vCPU-hours."]}}